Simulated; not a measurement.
{"material": "amorphous SiO₂/largely crystalline HfO₂ with an oxide layer of 50% Ca and 50% Y", "family": "dipole layers between amorphous silica and largely crystalline hafnia", "design": {"dopant": "Ca", "codopant": "Y", "share": 50}, "added_cations_1e14_per_cm2": {"Ca": 3.63, "Y": 3.63}, "method": "Learned potentials made this structure. NEP89 quenched the two films, and PET-MAD relaxed them, and then, with every mass set to 25 u, melted the middle of the stack at 5000 K, held it at 3200 K for 4.5 ps, cooled it to 1400 K in 9 ps and then to 100 K, and relaxed it. r²SCAN at 500 eV (PAW, Γ point, dipole correction) then relaxed it for up to 12 steps, towards 0.12 eV/Å. Atoms tagged 0 stayed where the potentials put them, and those tagged 2 moved as one body. The undoped stacks' and crystalline oxides' values were calculated beforehand in the DFT code, with the same PAW files. A threshold shift is the vacuum step of a blank, which is the same stack with a layer of HfO₂, less this stack's.", "check_against_measurements": "This method missed its check: for six elements, differences between mean shifts were 0.32 V off, where 0.25 was allowed and predicting no change gives 0.44. That supports a large change's direction, and not its size. The other quantities are unchecked. No measured shift was compared for Ca. Measured with Y alone, in other stacks: −0.14 V for 0.1 nm of its oxide, and −0.22 V for 0.7 nm (Zheng et al., IEEE Transactions on Electron Devices, 2022).", "limits": "There is no silicon channel, gate metal or fixed charge, and the layer was put at the interface by hand. The potentials have no explicit long-range electrostatics. PET-MAD's energies favour large dipoles more than r²SCAN's do, so it probably exaggerates differences between layers. The slab's free faces can set its gap. The melt's height is fixed by an assumed volume for each oxide, which the added thickness mostly repeats.", "note": "This is one small glass. Its step scatters from glass to glass by 0.6 to 1.2 V, depending on the layer, so only the mean of many is a prediction. A state's shares are as the DFT code divides it among the atoms, and another division would give other shares.", "zero_of_the_shifts": "The blank only adds HfO₂ to HfO₂, which should shift nothing, yet its vacuum step lies 0.26 ± 0.05 V from that of the stack with no layer, for an unknown cause. So the zero of these shifts is unsure by about that much, and those from the blank were mostly more negative than the measured ones.", "threshold_shift_of_all_cells_V": {"mean": -0.735, "standard_error": 0.08, "cells": 128, "mean_from_the_stack_with_no_layer": -0.47}, "r2SCAN": {"vacuum_step_hafnia_less_silica_eV": -1.246, "slab_gap_eV": 3.663, "highest_filled_state_shares": {"O": 0.94, "Si": 0.03, "Hf": 0.0, "Ca": 0.02, "Y": 0.01}, "lowest_empty_state_shares": {"O": 0.4, "Si": 0.0, "Hf": 0.6, "Ca": 0.0, "Y": 0.0}, "threshold_shift_V": -0.171, "largest_force_left_eV_per_angstrom": 0.105, "dopants": {"Ca": {"effective_coordination_number": 5.31, "oxygen_bond_angstrom": 2.374, "share_of_its_oxygens_on_Si": 0.72, "share_of_its_oxygens_on_Hf": 0.44}, "Y": {"effective_coordination_number": 5.21, "oxygen_bond_angstrom": 2.256, "share_of_its_oxygens_on_Si": 0.62, "share_of_its_oxygens_on_Hf": 0.44}}, "Si_O_Si_bridges": 40, "oxygens_on_one_Si": 16, "O_O_bonds": 0}, "structure_from_the_learned_potentials": {"cell_angstrom": [10.5, 10.5, 29.0], "elements": "O O O O O O Si O O O O O Si Si O O Si O O Si O O Si Si O O O Si O Si Si O O O O O Si O O O Si O O Si Si Si O Si Si Si Si Si O O Si Si O O O O O Si O O Si O O O O O O O Hf O Hf Hf O Hf Hf Hf O Hf O O O O O O O Hf Hf O Hf Hf O O O O Hf O O O Hf O O O O Hf O O O O O Hf O O O Hf Hf Hf O Hf O O O Hf Hf O O O O O O O O O O Hf Hf O O O Hf O Ca Ca O O O O O O Y O O Y Y Ca Y O O Ca", "tags": "110111010000111101000011111101010110011010100010111110011111100110000001211121212222122121212111212211212112111221112111122221221122122221211122111111111111111111", "positions_angstrom": [[8.582, 3.051, 14.835], [1.69, 7.49, 14.399], [5.738, 10.232, 6.324], [4.672, 3.627, 14.599], [2.191, 2.997, 14.027], [4.58, 2.578, 9.542], [6.43, 6.566, 7.552], [9.917, 4.87, 13.475], [1.25, 0.537, 7.437], [0.655, 1.933, 5.317], [3.642, 8.702, 6.762], [6.142, 5.999, 9.074], [4.701, 3.678, 10.735], [4.856, 6.393, 9.971], [10.062, 1.337, 9.112], [3.978, 7.879, 13.387], [0.728, 7.141, 7.953], [2.157, 1.686, 9.614], [9.621, 7.134, 5.406], [8.644, 1.46, 8.291], [10.139, 5.967, 7.711], [3.02, 0.403, 5.644], [3.464, 3.868, 13.53], [8.92, 10.067, 14.987], [6.639, 7.443, 13.649], [8.555, 2.968, 12.005], [5.122, 0.754, 13.561], [1.155, 0.095, 15.415], [0.461, 9.756, 5.211], [5.448, 7.876, 12.677], [0.999, 1.764, 8.474], [4.024, 5.037, 10.226], [2.16, 6.698, 7.301], [0.938, 7.466, 9.495], [6.291, 3.809, 11.004], [4.944, 6.432, 6.838], [1.363, 0.512, 5.821], [7.823, 2.394, 9.372], [7.51, 0.157, 14.438], [7.773, 0.113, 8.065], [3.737, 1.216, 9.542], [8.379, 9.39, 5.895], [6.62, 1.238, 11.388], [7.14, 9.61, 6.952], [4.124, 10.233, 6.702], [3.674, 7.267, 7.473], [5.509, 1.142, 16.156], [10.28, 2.947, 6.302], [0.801, 8.019, 11.033], [5.424, 0.364, 11.996], [2.608, 6.939, 13.203], [7.384, 2.607, 10.926], [3.474, 1.831, 18.064], [0.056, 8.493, 7.358], [9.87, 8.713, 5.905], [5.931, 0.192, 14.916], [8.96, 8.434, 14.739], [1.95, 7.064, 11.764], [3.899, 3.213, 12.064], [5.807, 9.317, 12.016], [8.963, 10.286, 16.573], [9.252, 5.818, 6.354], [8.962, 2.128, 6.84], [5.374, 6.914, 11.383], [8.636, 3.852, 13.421], [9.746, 4.379, 5.71], [3.961, 7.389, 9.068], [6.796, 8.162, 7.615], [7.65, 5.815, 6.76], [4.055, 0.388, 8.195], [0.745, 3.134, 7.617], [4.065, 0.513, 11.016], [5.172, 6.684, 22.258], [10.438, 7.024, 18.121], [5.202, 0.503, 18.357], [8.668, 5.644, 18.31], [5.172, 2.8, 23.732], [6.868, 8.388, 19.667], [3.422, 4.096, 23.362], [1.786, 0.591, 18.279], [1.672, 2.8, 23.734], [6.923, 9.347, 23.359], [10.422, 0.317, 21.973], [6.922, 2.846, 21.777], [5.469, 9.22, 15.387], [5.175, 8.052, 23.729], [5.172, 10.492, 23.784], [3.511, 9.819, 17.924], [3.42, 2.845, 21.777], [1.712, 5.584, 18.279], [3.422, 9.346, 23.359], [8.69, 6.912, 20.098], [6.92, 4.096, 23.362], [10.37, 3.036, 19.653], [3.388, 7.087, 18.022], [3.474, 4.523, 18.055], [3.422, 0.318, 21.97], [1.356, 1.433, 16.342], [8.67, 6.682, 22.26], [10.426, 8.097, 21.773], [1.503, 9.451, 19.491], [8.602, 1.706, 20.166], [10.422, 9.344, 23.361], [1.788, 1.652, 20.062], [3.423, 5.569, 21.972], [5.51, 6.04, 16.256], [6.926, 4.464, 17.917], [1.672, 6.682, 22.257], [10.355, 1.418, 18.382], [1.649, 4.155, 19.801], [9.835, 7.616, 11.6], [8.673, 8.051, 23.73], [8.672, 10.493, 23.789], [6.919, 3.153, 19.673], [1.11, 9.374, 16.51], [6.958, 7.056, 18.19], [10.423, 2.844, 21.78], [8.501, 0.505, 18.374], [10.433, 8.185, 19.747], [3.459, 3.146, 19.652], [8.814, 9.435, 19.611], [5.173, 1.433, 22.259], [3.423, 8.095, 21.775], [1.672, 5.242, 23.785], [5.172, 5.242, 23.786], [5.142, 5.742, 18.284], [1.672, 1.432, 22.261], [8.674, 2.801, 23.734], [5.113, 9.519, 19.872], [1.373, 5.558, 16.332], [8.668, 5.242, 23.788], [6.921, 5.568, 21.972], [1.697, 6.941, 20.094], [6.926, 8.097, 21.774], [1.672, 8.05, 23.728], [6.925, 0.32, 21.971], [1.673, 10.492, 23.787], [3.398, 8.378, 19.571], [10.421, 4.096, 23.363], [2.488, 10.488, 14.526], [5.135, 6.995, 20.029], [5.151, 1.708, 20.073], [8.674, 1.434, 22.262], [10.42, 5.568, 21.974], [0.372, 3.708, 15.406], [1.884, 0.686, 12.372], [10.333, 0.203, 14.414], [8.642, 4.22, 19.862], [6.944, 1.782, 18.197], [1.188, 9.548, 11.267], [10.331, 4.352, 18.043], [5.209, 4.276, 19.837], [6.927, 7.665, 15.975], [8.625, 6.114, 16.244], [6.798, 9.709, 18.057], [8.683, 6.748, 13.068], [0.135, 7.297, 15.916], [3.344, 8.502, 15.78], [6.589, 4.21, 15.488], [3.145, 5.43, 13.381], [7.36, 4.872, 13.502], [3.482, 1.977, 15.635]]}, "structure_after_r2SCAN": {"cell_angstrom": [10.5, 10.5, 29.0], "elements": "O O O O O O Si O O O O O Si Si O O Si O O Si O O Si Si O O O Si O Si Si O O O O O Si O O O Si O O Si Si Si O Si Si Si Si Si O O Si Si O O O O O Si O O Si O O O O O O O Hf O Hf Hf O Hf Hf Hf O Hf O O O O O O O Hf Hf O Hf Hf O O O O Hf O O O Hf O O O O Hf O O O O O Hf O O O Hf Hf Hf O Hf O O O Hf Hf O O O O O O O O O O Hf Hf O O O Hf O Ca Ca O O O O O O Y O O Y Y Ca Y O O Ca", "tags": "110111010000111101000011111101010110011010100010111110011111100110000001211121212222122121212111212211212112111221112111122221221122122221211122111111111111111111", "positions_angstrom": [[8.488, 2.956, 14.757], [1.624, 7.388, 14.304], [5.738, 10.232, 6.324], [4.54, 3.544, 14.485], [2.085, 2.853, 13.858], [4.583, 2.544, 9.462], [6.43, 6.566, 7.552], [9.817, 4.793, 13.396], [1.25, 0.537, 7.437], [0.655, 1.933, 5.317], [3.642, 8.702, 6.762], [6.142, 5.999, 9.074], [4.66, 3.635, 10.659], [4.821, 6.342, 9.937], [10.058, 1.339, 9.108], [3.934, 7.744, 13.362], [0.728, 7.141, 7.953], [2.146, 1.698, 9.613], [9.621, 7.134, 5.406], [8.644, 1.46, 8.291], [10.139, 5.967, 7.711], [3.02, 0.403, 5.644], [3.344, 3.768, 13.405], [8.851, 9.905, 14.828], [6.586, 7.358, 13.58], [8.495, 2.857, 11.957], [5.072, 0.685, 13.464], [1.085, -0.047, 15.242], [0.461, 9.756, 5.211], [5.384, 7.79, 12.63], [0.999, 1.764, 8.474], [3.983, 4.981, 10.112], [2.16, 6.698, 7.301], [0.926, 7.466, 9.478], [6.239, 3.745, 10.975], [4.944, 6.432, 6.838], [1.363, 0.512, 5.821], [7.797, 2.397, 9.332], [7.443, 0.03, 14.31], [7.773, 0.113, 8.065], [3.714, 1.208, 9.52], [8.379, 9.39, 5.895], [6.573, 1.14, 11.283], [7.14, 9.61, 6.952], [4.124, 10.233, 6.702], [3.674, 7.267, 7.473], [5.432, 1.028, 16.03], [10.28, 2.947, 6.302], [0.756, 8.035, 10.994], [5.376, 0.278, 11.91], [2.548, 6.856, 13.115], [7.322, 2.535, 10.876], [3.372, 1.682, 17.883], [0.056, 8.493, 7.358], [9.87, 8.713, 5.905], [5.869, 0.08, 14.8], [8.909, 8.288, 14.533], [1.948, 7.117, 11.678], [3.82, 3.138, 11.947], [5.717, 9.219, 11.931], [8.864, 10.026, 16.43], [9.252, 5.818, 6.354], [8.962, 2.128, 6.84], [5.322, 6.786, 11.375], [8.551, 3.758, 13.351], [9.746, 4.379, 5.71], [3.961, 7.389, 9.068], [6.796, 8.162, 7.615], [7.65, 5.815, 6.76], [4.055, 0.388, 8.195], [0.745, 3.134, 7.617], [4.018, 0.467, 10.962], [5.066, 6.53, 22.069], [10.331, 6.868, 17.942], [5.103, 0.357, 18.186], [8.568, 5.49, 18.142], [5.066, 2.646, 23.542], [6.766, 8.243, 19.495], [3.316, 3.942, 23.172], [1.684, 0.44, 18.091], [1.566, 2.646, 23.545], [6.817, 9.193, 23.17], [10.316, 0.163, 21.784], [6.816, 2.692, 21.588], [5.39, 9.114, 15.252], [5.069, 7.898, 23.54], [5.066, 10.338, 23.594], [3.417, 9.669, 17.752], [3.314, 2.691, 21.587], [1.611, 5.433, 18.11], [3.316, 9.192, 23.17], [8.603, 6.753, 19.921], [6.814, 3.942, 23.172], [10.263, 2.867, 19.461], [3.273, 6.947, 17.85], [3.374, 4.377, 17.886], [3.316, 0.164, 21.78], [1.277, 1.294, 16.169], [8.564, 6.528, 22.07], [10.32, 7.943, 21.584], [1.392, 9.296, 19.293], [8.506, 1.549, 19.982], [10.316, 9.19, 23.171], [1.673, 1.498, 19.875], [3.317, 5.415, 21.783], [5.413, 5.959, 16.114], [6.811, 4.313, 17.745], [1.566, 6.528, 22.068], [10.245, 1.253, 18.185], [1.536, 3.998, 19.615], [9.806, 7.567, 11.542], [8.567, 7.897, 23.541], [8.566, 10.339, 23.599], [6.814, 3.0, 19.491], [1.029, 9.242, 16.343], [6.871, 6.896, 18.046], [10.317, 2.69, 21.59], [8.402, 0.341, 18.198], [10.331, 8.032, 19.566], [3.354, 2.996, 19.467], [8.709, 9.276, 19.432], [5.067, 1.279, 22.069], [3.317, 7.941, 21.585], [1.566, 5.088, 23.595], [5.066, 5.088, 23.597], [5.033, 5.601, 18.121], [1.566, 1.278, 22.072], [8.568, 2.647, 23.545], [5.01, 9.373, 19.699], [1.276, 5.406, 16.173], [8.562, 5.088, 23.598], [6.815, 5.414, 21.782], [1.588, 6.789, 19.912], [6.82, 7.943, 21.584], [1.566, 7.896, 23.539], [6.819, 0.166, 21.782], [1.567, 10.338, 23.597], [3.289, 8.239, 19.394], [10.315, 3.942, 23.174], [2.423, 10.364, 14.364], [5.024, 6.851, 19.846], [5.048, 1.563, 19.892], [8.568, 1.28, 22.073], [10.314, 5.414, 21.784], [0.267, 3.543, 15.316], [1.846, 0.706, 12.265], [10.243, 0.089, 14.277], [8.539, 4.066, 19.683], [6.86, 1.618, 18.032], [1.076, 9.578, 11.191], [10.222, 4.18, 17.849], [5.106, 4.127, 19.666], [6.863, 7.573, 15.867], [8.511, 5.982, 16.093], [6.69, 9.546, 17.878], [8.576, 6.638, 12.89], [0.036, 7.133, 15.743], [3.279, 8.354, 15.684], [6.474, 4.119, 15.361], [2.996, 5.317, 13.226], [7.261, 4.757, 13.396], [3.408, 1.829, 15.465]]}, "run_times": ["melt and quench of 2 cells with the learned potential PET-MAD, 64 runs (162 atoms): 2,284 to 5,014 s each on 4 vCPUs (AMD EPYC, Intel Xeon).", "r²SCAN relaxation, 128 runs (162 atoms): 101 to 951 s each on 16 vCPUs (AMD EPYC, Intel Xeon).", "HSE06 single point, 4 runs (162 atoms): 421 to 576 s each on 16 vCPUs (AMD EPYC)."]}